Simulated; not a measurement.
{"series": "Na on In's site in different crystals, at a charge of −2, as a scatterer of heat", "what_changes": "the host, in order of its own conductivity", "about": "These values are gathered from the members' own records, and the series may have further members that aren't given here. A pair of members is compared in the methods that have both. The methods disagree on it if two put it in opposite orders, each by more than any stated margin, and it's otherwise too close to tell if one is within that margin. Signs are counted likewise. A percentage is null where the mean size is within the margin. Agreement between methods doesn't show that they're right.", "quantities": [{"quantity": "the thermal resistivity that 1e20 defects per cm³ add at 300 K, in m K/kW", "methods_and_checks": ["Each value is from VASP's force constants in that method, our T-matrix for one defect, and phono3py's Boltzmann equation, with our own sum over the three lowest branches. HSE06 and PBEsol take part of their force constants from r²SCAN, so the three aren't independent. Scattering by free carriers is left out, and for dopants that give them the measured added resistivity is typically four times r²SCAN's. For other impurities r²SCAN's is typically off by a factor of 1.6, either way. Both missed our pass mark of 1.5. Defects nearly always lower the conductivity, so the tally of signs says little here."], "members": [{"member": "In2O3", "note": "It's at 24d (0.2838, 0, 0.25).", "r²SCAN": 7.64, "HSE06": 7.13, "PBEsol": 8.15}, {"member": "ordered InGaZnO4", "r²SCAN": 6.92, "HSE06": 6.55, "PBEsol": 7.12}, {"member": "InP", "r²SCAN": 35.3, "HSE06": 32.7, "PBEsol": 43.1}], "agreement": {"all methods": {"on_each_member's_sign": {"agree": 3, "disagree": 0}, "on_each_pair's_order": {"agree": 3, "disagree": 0}}, "HSE06 against r²SCAN": {"on_each_member's_sign": {"agree": 3, "disagree": 0}, "on_each_pair's_order": {"agree": 3, "disagree": 0}, "mean_difference": -1.16, "mean_absolute_difference_as_percent_of_the_mean_size": 7.0, "mean_absolute_difference_in_changes_between_members_as_percent_of_their_mean_size": 7.9}, "PBEsol against r²SCAN": {"on_each_member's_sign": {"agree": 3, "disagree": 0}, "on_each_pair's_order": {"agree": 3, "disagree": 0}, "mean_difference": 2.84, "mean_absolute_difference_as_percent_of_the_mean_size": 17.1, "mean_absolute_difference_in_changes_between_members_as_percent_of_their_mean_size": 26.8}}}, {"quantity": "the fall in the conductivity, as a mean over directions, at 300 K with 1e20 defects per cm³, in per cent", "methods_and_checks": ["Each value is from VASP's force constants in that method, our T-matrix for one defect, and phono3py's Boltzmann equation, with our own sum over the three lowest branches. HSE06 and PBEsol take part of their force constants from r²SCAN, so the three aren't independent. Scattering by free carriers is left out, and for dopants that give them the measured added resistivity is typically four times r²SCAN's. For other impurities r²SCAN's is typically off by a factor of 1.6, either way. Both missed our pass mark of 1.5. Defects nearly always lower the conductivity, so the tally of signs says little here."], "members": [{"member": "In2O3", "note": "It's at 24d (0.2838, 0, 0.25).", "r²SCAN": 9.0, "HSE06": 8.1, "PBEsol": 9.0}, {"member": "ordered InGaZnO4", "r²SCAN": 14.6, "HSE06": 14.3, "PBEsol": 14.2}, {"member": "InP", "r²SCAN": 69.1, "HSE06": 69.6, "PBEsol": 69.3}], "agreement": {"margin": 1.0, "all methods": {"on_each_member's_sign": {"agree": 3, "disagree": 0}, "on_each_pair's_order": {"agree": 3, "disagree": 0}}, "HSE06 against r²SCAN": {"on_each_member's_sign": {"agree": 3, "disagree": 0}, "on_each_pair's_order": {"agree": 3, "disagree": 0}, "mean_difference": -0.233, "mean_absolute_difference_as_percent_of_the_mean_size": 1.8, "mean_absolute_difference_in_changes_between_members_as_percent_of_their_mean_size": 2.3}, "PBEsol against r²SCAN": {"on_each_member's_sign": {"agree": 3, "disagree": 0}, "on_each_pair's_order": {"agree": 3, "disagree": 0}, "mean_difference": -0.0667, "mean_absolute_difference_as_percent_of_the_mean_size": 0.6, "mean_absolute_difference_in_changes_between_members_as_percent_of_their_mean_size": 1.0}}}, {"quantity": "the guest's mean stiffness against being moved alone, as a change in per cent from that of the atom that it replaces", "methods_and_checks": ["Each value is from VASP's force constants in that method, our T-matrix for one defect, and phono3py's Boltzmann equation, with our own sum over the three lowest branches. HSE06 and PBEsol take part of their force constants from r²SCAN, so the three aren't independent. Scattering by free carriers is left out, and for dopants that give them the measured added resistivity is typically four times r²SCAN's. For other impurities r²SCAN's is typically off by a factor of 1.6, either way. Both missed our pass mark of 1.5."], "members": [{"member": "In2O3", "note": "It's at 24d (0.2838, 0, 0.25).", "r²SCAN": -68.0, "HSE06": -70.0, "PBEsol": -68.0}, {"member": "ordered InGaZnO4", "r²SCAN": -70.0, "HSE06": -71.0, "PBEsol": -70.0}, {"member": "InP", "r²SCAN": -52.0, "HSE06": -54.0, "PBEsol": -53.0}], "agreement": {"margin": 2.0, "all methods": {"on_each_member's_sign": {"agree": 3, "disagree": 0}, "on_each_pair's_order": {"agree": 2, "disagree": 0, "too_close_to_tell": 1}}, "HSE06 against r²SCAN": {"on_each_member's_sign": {"agree": 3, "disagree": 0}, "on_each_pair's_order": {"agree": 2, "disagree": 0, "too_close_to_tell": 1}, "mean_difference": -1.67, "mean_absolute_difference_as_percent_of_the_mean_size": 2.6, "mean_absolute_difference_in_changes_between_members_as_percent_of_their_mean_size": 5.6}, "PBEsol against r²SCAN": {"on_each_member's_sign": {"agree": 3, "disagree": 0}, "on_each_pair's_order": {"agree": 2, "disagree": 0, "too_close_to_tell": 1}, "mean_difference": -0.333, "mean_absolute_difference_as_percent_of_the_mean_size": 0.5, "mean_absolute_difference_in_changes_between_members_as_percent_of_their_mean_size": 5.6}}}]}